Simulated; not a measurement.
{"formula": "Fe3ZnB2", "space_group": "C2/m", "property": "relaxed structure and formation energy", "method": {"name": "r²SCAN", "program": "dft", "known_error": "On magnetic metals in our tests, it missed measured formation enthalpies by 0.08 eV per atom and volumes by 2% on average. Its competing phases and elements may have used any of our builds. Put on one zero, their energies agreed within 0.13 meV per atom in nine of ten, but about one magnetic run in fifty ended in another state."}, "notes": ["A learned potential took the relaxation's first steps, and DFT finished it. No distortion of lower symmetry was looked for, except any that an order of spins or orbitals brings, so the crystal may be unstable against one.", "The hull is built from a list of measured and predicted phases of these elements, in the same method. Most of those were relaxed by a learned potential and then loosely by DFT, which in a few left the potential's cell as it was.", "In our tests the cohesive energies of 22 transition metals missed by 0.4 eV per atom on average, and a compound carries its elements' errors in proportion.", "The states at the Fermi level are averaged over about 0.1 eV.", "A label such as Fe1 counts that element's sites, in the structure's order.", "Our list of phases has no other structure of this formula, so none was compared.", "r²SCAN puts the magnetic metals Cr, Fe and Co too low in energy beside many of their compounds, so one that has been made can seem unstable, most of all where that element is among its competing phases. In our tests, the formation energies of CoSb, Co₂P, Zr₂Co, HfCo₂, FeGe, FeSi and Cr₃Si lay about 0.1 to 0.2 eV per atom above measured ones, but those of Pt's alloys with Cr or Fe (CrPt₃, FePt, FePt₃ and Fe₃Pt) lay about as far below.", "r²SCAN can give a metal moments that are too large, or that the real one lacks, and can choose the wrong order."], "caution": "Some of these results are doubtful; see the notes after them.", "structure": {"cell": {"a": 9.524, "b": 2.901, "c": 8.493, "beta": 99.87}, "sites": [["Fe", "4i", 0.0081, 0, 0.2867], ["Fe", "4i", 0.1412, 0, 0.0089], ["Fe", "4i", 0.2826, 0, 0.751], ["Zn", "4i", 0.3623, 0, 0.4707], ["B", "4i", 0.3501, 0, 0.1862], ["B", "4i", 0.4879, 0, 0.8926]], "relaxed_in": "r²SCAN", "before_relaxation": {"source": "a calculated one, made by putting other elements into a structure from the Materials Project or the Crystallography Open Database and relaxing it with the learned potential PET-OMat", "space_group": "C2/m", "cell": {"a": 9.593, "b": 2.881, "c": 8.443, "beta": 99.61}, "sites": [["Fe", "4i", 0.0025, 0, 0.2832], ["Fe", "4i", 0.1381, 0, 0.0081], ["Fe", "4i", 0.2812, 0, 0.7494], ["Zn", "4i", 0.3639, 0, 0.4743], ["B", "4i", 0.3464, 0, 0.1818], ["B", "4i", 0.4869, 0, 0.8907]]}}, "values": {"formation_energy_eV_per_atom": -0.17, "energy_above_hull_meV_per_atom": 42, "cohesive_energy_eV_per_atom": 4.81, "band_gap_eV": 0.0, "states_at_fermi_level_per_eV_per_atom": 0.42, "unenhanced_sommerfeld_coefficient_mJ_per_K2_per_mol_of_atoms": 0.99, "density_g_per_cm3": 7.31, "volume_Å3_per_atom": 9.63, "magnetic_order": "antiferromagnetic", "kind_of_order_is_decided_in_this_method": false, "net_moment_μB_per_formula_unit": 0.0, "dimensions_of_bonding": 3, "is_polar": false, "nearest_neighbours_Å": {"B–B": 1.78, "Fe–B": 2.05, "Zn–B": 2.4}, "neighbours": {"Fe1": "4 B (2 at 2.11 and 2 at 2.16 Å), 7 Fe at 2.53 to 2.90 Å and 4 Zn (2 at 2.65 and 2 at 2.69 Å)", "Fe2": "7 B at 2.16 to 2.28 Å and 10 Fe at 2.51 to 2.90 Å", "Fe3": "3 B (2 at 2.05 and 1 at 2.11 Å), 8 Fe at 2.51 to 2.90 Å and 3 Zn (2 at 2.58 and 1 at 2.62 Å)", "Zn": "1 B at 2.40 Å, 7 Fe at 2.58 to 2.69 Å and 5 Zn (1 at 2.58, 2 at 2.70 and 2 at 2.90 Å)", "B1": "1 B at 1.78 Å, 7 Fe at 2.05 to 2.28 Å and 1 Zn at 2.40 Å", "B2": "2 B at 1.78 and 1.80 Å (114° apart) and 7 Fe (3 at 2.11, 2 at 2.16 and 2 at 2.17 Å)"}, "lowest_mixture_of_other_formulas": [{"formula": "Fe3B2", "space_group": "P4/mbm", "share_of_atoms": 0.833, "formation_energy_eV_per_atom": -0.254, "structure_is_from": "OQMD"}, {"formula": "Zn", "share_of_atoms": 0.167}], "energy_above_that_mixture_meV_per_atom": 42}, "notes_on_the_results": {"notes": ["The formation energy is relative to ferromagnetic bcc Fe, hcp Zn and α-rhombohedral B.", "The relaxed crystal is itself among the listed phases, one built by analogy with a form of Ni₃ZnB₂.", "The magnetic order is undecided, since the lowest states are too close to rank with confidence."]}, "run_times": {"relaxation_and_ground_state": ["r²SCAN single point, 19 runs (spin-polarised): from 5 s (12 atoms, 80 k-points) to 38 s (12 atoms, 432 k-points, light settings) on 16 vCPUs, summing to 4.8 min.", "r²SCAN single point, 21 runs (light settings): from 13 s (12 atoms, 432 k-points, spin-polarised) to 1.9 min (24 atoms, 240 k-points, spin-polarised) on 4 vCPUs, summing to 16 min.", "r²SCAN single point, 8 runs (spin-polarised): from 3 s (12 atoms, 400 k-points, light settings) to 4 s (48 atoms, 120 k-points, light settings) on one H100 GPU, summing to 27 s.", "r²SCAN relaxation, 4 runs (spin-polarised): from 18 s (12 atoms, 400 k-points, 7 steps) to 72 s (12 atoms, 400 k-points, 8 steps) on 16 vCPUs (AMD EPYC), summing to 2.5 min.", "r²SCAN single point with band energies (24 atoms, 432 k-points, bands at 291 k-points, spin-polarised): 51 s on 16 vCPUs (AMD EPYC).", "Together these used 3.2 vCPU-hours and 27 s of an H100."]}}